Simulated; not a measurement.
{"formula": "HgCr2Se4", "space_group": "Fd-3m", "property": "relaxed structure and ground state", "method": {"name": "r²SCAN+D3", "program": "dft", "in_general": "The crystal is relaxed with density functional theory in a plane-wave PAW code, using r²SCAN+D3, with spin. That is r²SCAN, a meta-GGA functional, with the D3(BJ) correction for dispersion forces. DFT starts from a learned potential's guess (PET-MAD or PET-OMat) where that lies near the starting structure, and from the starting structure too where the guess goes far. A few collinear magnetic orders are tried wherever a moment survives, and the relaxation keeps the starting symmetry unless such an order lowers it. All this is at 0 K, for perfectly ordered crystals, without zero-point energy, spin–orbit coupling or a Hubbard U. D3 adds an attraction between pairs of atoms, whose strength goes by their elements and their numbers of neighbours. It is used with Becke–Johnson damping and without its three-body term. D4 has one, but its pair terms differ too, since they depend on charges and have other fitted numbers. In the binding between layers, chains or molecules, that difference outweighed the triples in about half of 38 crystals that we compared. For some elements the pairs' strength can change abruptly with the number of neighbours, which put steps of up to 75 meV per atom in the energies of their measured crystals as we scaled the cells. Such steps turned up with Cr, Mn, Fe, Co, Ni, Ge, Mo, Tc, Ru, Pd, In, Sn, W, Re, Tl and Pb, though seldom with some of them.", "caveats": ["In our tests, without D3, r²SCAN made most magnetic metals' net moments too large, a few by over half. A weak moment can be several times too large, and even a large one may not be real.", "The ground state's runs didn't search the filling of the open d or f shell, so a state of lower energy, perhaps with a gap, may have been missed."]}, "notes": ["In our tests, without D3, r²SCAN made most magnetic metals' net moments too large, a few by over half. A weak moment can be several times too large, and even a large one may not be real.", "The dispersion term of r²SCAN+D3 can change abruptly with an atom's number of neighbours. As we scaled measured crystals' cells, this put steps of up to 53 meV per atom in the energies of some with Cr. We didn't check this crystal or its elements' references for such a step. One could make its cell and energy wrong."], "caution": "Some of these results are doubtful; see the notes after them.", "structure": {"origin_choice": 2, "cell": {"a": 10.759}, "sites": [["Hg", "8a", 0.125, 0.125, 0.125], ["Cr", "16d", 0.5, 0.5, 0.5], ["Se", "32e", 0.2651, 0.2651, 0.2651]], "relaxed_in": "r²SCAN+D3", "starting_structure": "a calculated one from the Materials Project", "before_relaxation": {"space_group": "Fd-3m", "origin_choice": 2, "cell": {"a": 10.838}, "sites": [["Hg", "8a", 0.125, 0.125, 0.125], ["Cr", "16d", 0.5, 0.5, 0.5], ["Se", "32e", 0.2655, 0.2655, 0.2655]]}}, "values": {"volume_Å3_per_atom": 22.24, "density_g_per_cm3": 6.62, "formation_energy_eV_per_atom": -0.728, "band_gap_eV": 0.0, "magnetic_order": "ferromagnetic", "net_spin_moment_μB_per_formula_unit": 6.0, "largest_atomic_spin_moment_μB": 2.93}, "notes_on_the_results": {"notes": ["Relaxed HgCr₂Se₄: space group Fd-3m, 14 atoms in the primitive cell, 22.24 Å³ per atom, 6.62 g/cm³", "Neighbours: Hg has 4 Se at 2.61 Å [HgSe₄ tetrahedron]. Cr has 6 Se at 2.54 Å [CrSe₆ octahedron, angles 82 to 98°]. Se has 3 Cr at 2.54 Å and 1 Hg at 2.61 Å. The shortest Cr–Cr distance is 3.80 Å.", "Formation energy: −0.728 eV per atom, from solid Hg (space group R-3m), antiferromagnetic bcc Cr (space group Im-3m) and trigonal Se (space group P3_121).", "D3's coefficients for Cr aren't steady in this crystal. As its lengths go from 85% to 102%, their change moves D3's energy by 50 meV per atom, by the program s-dftd3. In our tests of HSE06+D3, crystals in which it moved by over 8 meV per atom typically came out 2% larger in volume than in r²SCAN+rVV10, and others 3% smaller. So this cell and its energy may be false.", "Magnetism: ferromagnetic, with a net moment of 6.00 μB per formula unit (μ₀M = 0.449 T). The moments within atomic spheres, whose radii are about 0.4 of each atom's shortest bond and so grow with it, are Cr 2.93, Se −0.10 μB.", "This is the lowest state found from six collinear starts. On the structure relaxed from parallel spins, rougher runs with fewer k-points give the states these energies in meV per Cr, by the share of Cr–Cr pairs that are opposed: parallel, 0; 1/4 at 3.80 Å and half at 6.59 Å, +16.9; 1/3 at 3.80 Å and 2/3 at 6.59 Å, +22; 2/3 at 3.80 Å and 1/3 at 6.59 Å, +53. With each relaxed and with the full k-points, the best other state lies 16.8 meV per Cr higher. The gap depends on that small lead: on the k-points of the final runs in r²SCAN+D3, the opposed order at +16.8 meV per Cr has a gap of about 0.7 eV, where this one has none. The list leaves out further states, from +61 up.", "Band gap (r²SCAN+D3): none, or under 0.05 eV, as the valence and conduction bands touch or nearly do. They are at most 0.01 eV apart, and the search goes no further. The density of states at the Fermi level, averaged over about 0.1 eV, is under 0.02 per eV per atom. It is a half-metal: the majority spin has a gap of 0.65 eV, with the Fermi level 0.14 eV above the gap's lower edge."], "on_the_method": {"caveats": ["D3's coefficients for Cr aren't steady in this crystal. As its lengths go from 85% to 102%, their change moves D3's energy by 50 meV per atom, by the program s-dftd3. In our tests of HSE06+D3, crystals in which it moved by over 8 meV per atom typically came out 2% larger in volume than in r²SCAN+rVV10, and others 3% smaller. So this cell and its energy may be false.", "D3's coefficients change steeply with this crystal's size, which may have given it a false cell, energy, modulus or magnetic order."]}}, "run_times": {"this_calculation": ["r²SCAN+D3 single point, 4 runs (14 atoms): from 5 s (5×5×5 k-mesh, light settings) to 9 s (128 k-points, spin-polarised, light settings) on 4 vCPUs (AMD EPYC), summing to 28 s.", "r²SCAN+D3 single point, 7 runs (spin-polarised): from 7 s (14 atoms, 7×7×7 k-mesh) to 2.0 min (28 atoms, 256 k-points) on 16 vCPUs, summing to 3.4 min.", "r²SCAN+D3 relaxation, 2 runs (spin-polarised): 8 s (14 atoms, 5×5×5 k-mesh, 5 steps) and 3.1 min (28 atoms, 256 k-points, 4 steps) on 16 vCPUs.", "r²SCAN+D3 single point with band energies, 5 runs (14 atoms, 8×8×8 k-mesh, spin-polarised): from 9 s (bands at 12 k-points) to 19 s (bands at 109 k-points) on 16 vCPUs (AMD EPYC), summing to 69 s.", "s-dftd3, D3 dispersion energies at several volumes (14 atoms): 1 s on 4 vCPUs (AMD EPYC).", "Together these used 2.1 vCPU-hours."]}}